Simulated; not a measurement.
{"formula": "La8CoRh3", "space_group": "R-3m", "property": "orbital make-up of the electronic states", "method": {"name": "r²SCAN, with Löwdin's projections of the states", "program": "our DFT code", "known_error": "In our tests on 61 crystals, our DFT code and VASP agreed within 0.05 eV on a centre and 1 point on a share nine times in ten, but another choice of orbitals often changes a share by 10 to 60% of itself, and typically moves a centre by 0.1 eV, or by 0.3 for an early metal's d and 0.7 for a metal's p."}, "notes": ["Our DFT code projects the states on free atoms' orbitals, made orthogonal by Löwdin's method, and our own script averages over energy, so counts and shares are approximate.", "A shell's centre is the mean energy of the middle 80% of its filled states, over all its element's atoms, and its marks are the means around their 10% and 90% points. Its count includes its share of the bonds, so a formally empty shell has one too.", "Energies are from the Fermi level, and states are counted down to −12 eV, or −17 for La 5d. A shell may have gaps between its marks, so its centre is a mean and needn't be a level. Weight in a distant band can pull a mark far out, and the centre too.", "Densities of states are of both spins, and are converged to about 5%, except beside narrow peaks and in dips. Those at the Fermi level are averaged over about 0.1 eV, so beside a steep edge they take in its tail.", "The rest of the states lies in shells that aren't named, such as most elements' outer s, or in no orbital, as between the atoms. Most metals' empty p shells aren't projected on, so their neighbours' counts and shares take in part of that weight.", "The d shell of La is wide enough to take in part of the neighbours' states, so its weight in the filled states and at the Fermi level can be too high.", "The f shell of La is empty in the free atom, so its count is mixed in from other states, and its weight in the filled states and at the Fermi level depends much on the projection.", "The remaining notes are on the crystal's structure and ground state.", "r²SCAN puts the magnetic metals Cr, Fe and Co too low in energy beside many of their compounds, so one that has been made can seem unstable, most of all where that element is among its competing phases."], "caution": "The crystal's structure or ground state is in some doubt; see the notes after the results.", "values": {"filled_shells": {"La 5d": {"electrons_per_atom": 2.1, "centre_eV": -1.7, "lower_mark_eV": -3.2, "upper_mark_eV": -0.2}, "La 4f": {"electrons_per_atom": 0.2, "centre_eV": -1.93, "lower_mark_eV": -3.1, "upper_mark_eV": -0.2}, "Co 3d": {"electrons_per_atom": 8.0, "centre_eV": -1.63, "lower_mark_eV": -1.9, "upper_mark_eV": -1.3}, "Rh 4d": {"electrons_per_atom": 8.3, "centre_eV": -2.82, "lower_mark_eV": -3.3, "upper_mark_eV": -2.3}}, "states_at_the_fermi_level_per_eV_per_atom": 0.88, "mean_states_per_eV_per_atom_in_ranges_from_the_fermi_level": {"−1.5 to 0 eV": 0.7, "−0.3 to 0 eV": 0.82, "0 to 0.3 eV": 0.99, "0 to 1.5 eV": 1.43}, "shares_at_the_fermi_level_percent": {"La 5d": 72, "La 4f": 6, "Rh 4d": 3, "Co 3d": 2, "the rest": 18}, "states_at_the_fermi_level_per_eV_per_atom_of_its_element": {"La 5d": 0.95, "La 4f": 0.082, "Co 3d": 0.21, "Rh 4d": 0.092}}, "structure": {"cell": {"a": 8.455, "c": 18.366}, "sites": [["La", "6c", 0, 0, 0.2533], ["La", "18h", 0.1618, 0.8382, 0.0801], ["Co", "3a", 0, 0, 0], ["Rh", "9e", 0.5, 0, 0]], "relaxed_in": "r²SCAN", "starting_structure": "a calculated one from the Alexandria database"}, "ground_state": {"method": "r²SCAN", "program": "our DFT code", "energy_above_hull_meV_per_atom": 47, "magnetic_order": "ferromagnetic", "kind_of_order_is_decided_in_this_method": false}, "notes_on_the_results": {"notes": ["Within 1.5 eV of the Fermi level the density of states, per eV and atom and averaged over about 0.1 eV, is highest (2.26) at +1.45 eV. Within 1.5 eV of the Fermi level it is lowest (0.48) at −0.50 eV.", "The remaining notes are on the crystal's structure and ground state.", "The magnetic order is undecided, since the lowest states are too close to rank with confidence. DFT often gives a metal weak moments that the real one lacks, so this one's may not be real."]}, "run_times": {"this_property": ["Our DFT code, r²SCAN single point with density of states, 2 runs (12 atoms, 10×10×10 k-mesh for the density of states, spin-polarised): 3.5 min (8×8×8 k-mesh) and 6.9 min (5×5×5 k-mesh) on 16 vCPUs (AMD EPYC)."]}}